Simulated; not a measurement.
{"what": "Modifying a surface, as before an etch: added F, on bare Au(111)", "coverage": "3 F atoms in the cell, which is 3.4 per nm², or 1/4 for each (1×1) cell of the unreconstructed face", "series": "The coverage changes, through 1, 3, 4, 6, 9, 12, 18 and 24 in the cell.", "method": "Plane-wave PAW DFT in our DFT code, with a smooth cutoff centred on 570 eV, a shifted 4×4 mesh, a dipole correction, and Gaussian smearing of 0.2 eV, extrapolated to zero. Slabs and gases were relaxed in r²SCAN+rVV10. RPBE and rev-vdW-DF2 are single points on the r²SCAN+rVV10 structures and lattice, and of those only rev-vdW-DF2 has dispersion. The cell keeps the untreated lattice, so a modified layer can be strained. Energies have no zero-point, thermal or spin–orbit terms, and none is a barrier. Each slab's energy had a search for lower electronic states, spin-polarised ones included. Each gas is the lowest of a few shapes, in each functional's own lowest spin, which needn't be the measured ground state.", "starting_surface": "Au₆₀, over 87.4 Å². The slab was cut from the bulk crystal, with 5 atomic layers. The lowest 2 are held at the bulk's places. It lacks any reconstruction that needs a larger cell or another number of atoms, which the real clean face can have.", "search": "Basin hopping with short anneals, on the learned potentials PET-MAD-XS and PET-MAD-S (1.6), which have no spin, tried 7,769 structures, with the added atoms on the surface, in its bonds and beneath it. The lowest structures with other added elements were also tried here, first on a learned potential. The surface's own atoms could move, but none was added or lost. A structure didn't count if a molecule had come off, if two like added atoms had bonded, if one lay among the held atoms, or if it stood over 6 Å above the starting top. DFT calculated 16 of them and relaxed 14, with PET-MAD-S choosing the optimiser's steps. DFT ranked them without spin, apart from the few that had a search for lower states. The lowest in this cell needn't be the real surface's form, nor one that it can reach.", "known_errors": "This kind's check against measurements passed for structures, and missed for energies and levels. In r²SCAN+rVV10, 25 bond lengths of adatoms on metals, Si and Ge were off by a mean 1.3% (0.03 Å), and the commonest site was right in all 30 layers, though for I on Ni(100) the lowest structure was a rebuilt one, and not the measured overlayer. It overbound H, O, Cl and I on metals by a mean 12% of the bond to the free atom (0.41 eV in 14 cases, against a mark of 8%), and by 28% in the four with a halogen. On those 14, rev-vdW-DF2 erred by 12% and RPBE by 5%. They take the lowest calculated coverage, which can be below the measured one. In r²SCAN+rVV10, eight changes of a work function, ionisation energy or electron affinity were off by a mean 38% (0.51 eV, against a mark of 25%), and 11 of 12 measured signs were right. The largest error was 87% (2.6 eV), for O on diamond, where the search found a rebuilt layer that the real surface needn't have. Against nine measured enthalpies of reactions among main-group gases, the bare electronic energies were off by a mean 2% (0.16 eV) in r²SCAN+rVV10, 8% in RPBE, 5% in rev-vdW-DF2 and 2% in HSE06. Against four of tungsten's fluorides, which also lack spin–orbit coupling, r²SCAN+rVV10 overbound by a mean 7% (0.9 eV). Removal energies haven't been checked against measurements, and aren't etch rates. They can jump by several eV between coverages, with how well the hole heals. Of about 1,600 whose remaining atoms another calculation also reached, a fifth were over 10% lower with the rest in its lowest known form. RPBE's removal energies can be far below the others'. In one test each on Si, TiN and HfO₂, relaxing the slabs in RPBE at its own volume raised them by 1, 5 and 19% (up to 0.65 eV), which closed under a fifth of that difference. A second search, twice as hard and from another seed, ended over 0.05 eV a cell above or below the first in 3 of 78 plain overlayers, and in 33 of 76 rebuilt layers. Those 33 differed by a median 3% of the mean reaction energy (0.04 eV), and four by over 10%. On the same structures and one k-point, VASP differed from our DFT code by a mean 0.7% in both 173 reaction energies (0.01 eV) and 100 removal energies (0.03 eV).", "lowest_structure_in_r²SCAN+rVV10": "The added atoms lie on the surface, and break none of its back bonds.", "reaction_energies_eV (negative is downhill)": [{"reaction": "1/2 F₂(g) → F(surface)", "mean_from_the_starting_surface": {"r²SCAN+rVV10": -1.98, "RPBE": -1.31, "rev-vdW-DF2": -1.69}, "methods_on_its_sign": "they agree", "mean_from_1_to_3_in_the_cell": {"r²SCAN+rVV10": -1.95, "RPBE": -1.28, "rev-vdW-DF2": -1.67}}, {"reaction": "F(g) → F(surface)", "mean_from_the_starting_surface": {"r²SCAN+rVV10": -2.84, "RPBE": -2.29, "rev-vdW-DF2": -2.87}, "methods_on_its_sign": "they agree"}, {"reaction": "HF(g) → F(surface) + 1/2 H₂(g)", "mean_from_the_starting_surface": {"r²SCAN+rVV10": 0.83, "RPBE": 1.39, "rev-vdW-DF2": 1.02}, "methods_on_its_sign": "they agree"}], "taking_off_an_atom": {"about": "The energy to take one atom of the surface into the gas, alone or with ligands from within 5 Å. PET-MAD-S ranked up to 12 unlike atoms that have enough within that reach, mostly with only their own and the nearest others, and DFT relaxed what the easiest of those left behind. That had no further search, so each value is an upper bound on its reaction's energy in this cell. A lone atom was taken from a modified site. Bonds and moves are net changes, since a like atom can drop into the hole. Only these products were tried.", "from_this_surface": [{"leaves_as": "Au(g)", "its_unpaired_electrons_in_r²SCAN+rVV10": 1, "energy_eV": {"r²SCAN+rVV10": 4.2, "RPBE": 2.49, "rev-vdW-DF2": 3.64}, "methods_on_the_sign": "they agree", "bonds_cut": {"Au–Au": 8, "Au–F": 1}, "atoms_tried": 2, "largest_move_of_the_rest_Å": 0.36}, {"leaves_as": "AuF(g)", "its_unpaired_electrons_in_r²SCAN+rVV10": 0, "energy_eV": {"r²SCAN+rVV10": 4.06, "RPBE": 1.95, "rev-vdW-DF2": 3.34}, "methods_on_the_sign": "they agree", "bonds_cut": {"Au–Au": 8, "Au–F": 2}, "net_bonds_gained_by_the_rest": {"Au–F": -1}, "its_ligands": "It had 1 of its 1 ligand already.", "atoms_tried": 3, "largest_move_of_the_rest_Å": 1.27}, {"leaves_as": "AuF₃(g)", "its_unpaired_electrons_in_r²SCAN+rVV10": 0, "energy_eV": {"r²SCAN+rVV10": 4.62, "RPBE": 1.93, "rev-vdW-DF2": 3.68}, "methods_on_the_sign": "they agree", "bonds_cut": {"Au–Au": 7, "Au–F": 8}, "its_ligands": "It had 1 of its 3 ligands, and took 2 from other atoms.", "atoms_tried": 3, "largest_move_of_the_rest_Å": 0.2}], "from_the_starting_surface": [{"leaves_as": "Au(g)", "its_unpaired_electrons_in_r²SCAN+rVV10": 1, "energy_eV": {"r²SCAN+rVV10": 4.62, "RPBE": 3.02, "rev-vdW-DF2": 4.09}, "methods_on_the_sign": "they agree", "bonds_cut": {"Au–Au": 9}, "atoms_tried": 1, "largest_move_of_the_rest_Å": 0.1}]}, "the_modified_layer": {"about": "All in r²SCAN+rVV10, as means over each group. For the surface's own atoms, two numbers are the values before and after the modification. Bonds are judged by distance. A back bond joins two of the starting surface's atoms, other than H and terminal groups, and counts as broken once it's 25% longer or another atom has gone into it. ICOHP (more negative for a stronger covalent bond, and not a bond energy) and the bond order ICOBI come from our DFT code's own, still provisional projection, and compare only between bonds of the same elements. Bader's charges are left out where their basins are in doubt. Löwdin's depend on the projection, and show only trends.", "added_atoms": [{"atoms": "3 F, bonded to 3 Au, in an fcc hollow", "height_over_those_Å": 1.47, "Bader_charge_e": -0.64, "Löwdin_charge_e": -0.64, "F–Au": {"length_Å": 2.342, "range_Å": [2.32, 2.37], "ICOHP_eV": -0.78, "ICOBI": 0.11}}], "lowest_and_highest_added_atom_over_the_starting_top_Å": [1.43, 1.44], "mean_distance_to_the_nearest_like_added_atom_Å": {"F": 5.02}, "the_surface's_atoms": [{"atoms": "9 Au, bonded to 1 F of the added atoms", "rise_Å": -0.04, "Bader_charge_e": [-0.03, 0.16], "change_of_Löwdin_charge_e": 0.17, "back_bonds_an_atom": {"before": 9.0, "kept": 9.0}, "kept_back_bonds": {"to": "Au", "length_Å": [2.907, 2.912], "ICOHP_eV": [-0.68, -0.66], "ICOBI": [0.107, 0.105]}}], "broken_back_bonds_in_the_cell": 0}, "levels_eV": {"work_function_before_and_after": {"r²SCAN+rVV10": [5.27, 6.21], "RPBE": [4.99, 5.9], "rev-vdW-DF2": [5.44, 6.33]}, "its_change": {"r²SCAN+rVV10": 0.94, "RPBE": 0.9, "rev-vdW-DF2": 0.89}}, "other_structures": {"others_that_r²SCAN+rVV10_relaxed_to_within_0.01_to_0.2_eV_a_cell": 6, "some_with_other_sites_or_bonds (which needn't be the next lowest)": [{"r²SCAN+rVV10_energy_above_this_one_eV_a_cell": 0.13, "added_atoms": "3 F bonded to 3 Au. Broken bonds of the surface's own: 12. New ones: 12."}]}, "structure": {"about": "Relaxed in r²SCAN+rVV10, in Cartesian Å, and without its 36 deepest atoms.", "cell": [[10.044, 0.0, 0.0], [-5.022, 8.698, 0.0], [0.0, 0.0, 29.0]], "added": ["F 5.03 5.80 12.91", "F 0.01 5.70 12.91", "F 7.47 1.40 12.91"], "others": ["Au -0.69 1.41 11.48", "Au -0.93 7.35 11.48", "Au 4.09 4.17 11.48", "Au 4.15 1.41 11.46", "Au -3.35 8.67 11.46", "Au 1.67 2.85 11.46", "Au 1.56 8.56 11.42", "Au -0.89 4.17 11.42", "Au 1.80 5.72 11.42", "Au -3.23 5.80 11.41", "Au 6.58 2.96 11.41", "Au 4.14 7.35 11.41", "Au 3.33 8.67 9.10", "Au -1.68 5.76 9.10", "Au 0.82 7.21 9.10", "Au 8.35 2.86 9.10", "Au 3.34 5.77 9.10", "Au 5.84 4.33 9.10", "Au 0.82 4.32 9.08", "Au 5.84 1.42 9.07", "Au 5.85 7.22 9.07", "Au 3.34 2.88 9.06", "Au 0.81 1.42 9.06", "Au -1.68 8.65 9.06"]}, "run_times": ["r²SCAN+rVV10 relaxation of the starting surface in our DFT code, with other functionals' single points (60 atoms): 2,122 s on 16 vCPUs (Intel Xeon).", "r²SCAN+rVV10 relaxations of a gas in our DFT code, with other functionals' single points, 7 runs (1 to 4 atoms): 29 to 3,376 s each on 8 vCPUs (AMD EPYC, AMD EPYC 9755).", "relaxations with the treatment undone, on the learned potential PET-MAD-S (1.6): 23 s on 32 vCPUs (AMD EPYC).", "r²SCAN+rVV10 relaxations of the surfaces that products leave behind, in our DFT code, with other functionals' single points, 2 runs (59 to 61 atoms): 1,053 to 2,525 s each on 32 vCPUs (AMD EPYC).", "basin hopping on the learned potentials PET-MAD-XS and PET-MAD-S (1.6), 2 runs (63 atoms): 427 to 629 s each on 16 vCPUs (Intel Xeon).", "r²SCAN+rVV10 relaxations of a coverage's candidates in our DFT code, with other functionals' single points (63 atoms): 14,109 s on 32 vCPUs (Intel Xeon).", "relaxations with a learned potential, and not DFT (63 atoms): 1 s on one shared H100."]}